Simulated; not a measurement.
{"formula": "LaRh3Si7", "space_group": "R-3c", "property": "optical response and colour of a metal", "method": {"name": "r²SCAN", "program": "dft", "known_error": "In our tests on 21 metals, its reflectance near 633 nm missed the measured one by 4 percentage points in the median, but by 19 to 28 in copper, TiN and AuAl₂, and in an earlier test by 38 in VN."}, "notes": ["The spectrum is that of independent particles, without local fields or spin–orbit coupling. The free electrons' damping isn't calculated, but taken as 0.1 eV. The transitions between bands are smeared by 0.1 eV, and their lifetimes, which would smooth peaks and dips, are left out.", "A reflectance is a flat surface's at normal incidence, and the colour is that of its mirror reflection in daylight. They and ε are means over polarisations. The film is free-standing and has that mean ε, and the sunlight is AM1.5G. The sphere is far smaller than the wavelength, and a value for a range is a mean over photon energy. The dip is the lowest clear local minimum from 390 to 750 nm, and its place is only rough.", "r²SCAN misplaces the f levels of La, so the transitions from or to them are unreliable."], "caution": "Some of these results are doubtful; see the notes after them.", "values": {"unscreened_plasma_energy_of_free_electrons_eV": null, "polarisation_of_plasmon_and_onset": "none, as they are those of the mean ε", "lowest_plasmon_eV": null, "interband_onset_eV": 0.35, "reflectance_percent": {"450 nm": 52, "550 nm": 49, "633 nm": 48, "650 nm": 48}, "permittivity_at_633_nm": {"ε1": 17, "ε2": 18}, "dip_in_reflectance": {"wavelength_nm": 700, "reflectance_percent": 47}, "interband_ε2": {"0.5 eV": 9.5, "0.75 eV": 13, "1 eV": 19, "1.25 eV": 24, "1.5 eV": 23, "2 eV": 18, "3 eV": 22, "5 eV": 16}, "colour_CIELAB": {"L*": 76, "a*": -1, "b*": -2, "C*": 3}, "sunlight_absorbed_by_an_opaque_piece_percent": 50, "daylight_through_a_10_nm_film_percent": 20, "width_of_hyperbolic_range_eV": 0.0, "absorption_of_a_small_sphere_in_water_um2_per_um3": {"400 to 700 nm": 7.6, "700 to 1350 nm": 2.9}, "mean_interband_ε2_from_800_to_2500_nm": 19}, "structure": {"cell": {"a": 7.688, "c": 20.161}, "sites": [["La", "6b", 0, 0, 0], ["Rh", "18e", 0.3168, 0, 0.25], ["Si", "6a", 0, 0, 0.25], ["Si", "36f", 0.0103, 0.1988, 0.1381]], "relaxed_in": "r²SCAN", "starting_structure": "a guess, made by putting other elements into a known structure and scaling its cell"}, "ground_state": {"method": "r²SCAN", "program": "dft", "energy_above_hull_meV_per_atom": 48, "magnetic_order": "none"}, "notes_on_the_results": {"notes": ["In this method it is a semimetal, whose few free carriers depend on how the Fermi level is smeared. Their plasma energy comes out about 1.2 eV (1.3 across c and 1.0 along c), which is too rough to count as a value, and the plasmon gets none either.", "Up to 8 eV, the mean ε₂ of the transitions between bands has local peaks of 25 at 1.4 eV and 24 at 2.8 eV. It first reaches 1 at 0.35 eV.", "The absorption of a small sphere of it in water has no strong, clear peak between 0.5 and 5 eV, but rises to 33 μm² per μm³ by 5 eV. The sphere's plasmon needs ε₁ near −3.5 and a small ε₂.", "From 4.25 eV to 4.50 eV, ε₁ is negative for one polarisation and positive for another, and that is the widest of several such stretches. But to count as hyperbolic it has to be larger in size than ε₂ in both, and no such range is 0.05 eV wide. Within that stretch it comes nearest at 4.40 eV, where ε is 3.3 + 17i across c and −0.35 + 15i along c.", "The remaining notes are on the crystal's structure and ground state.", "The ground state's bands, in r²SCAN, touch or overlap only slightly, and that functional can close a real gap."]}, "run_times": {"this_property": ["r²SCAN single point with independent-particle optics (22 atoms, 6×6×6 k-mesh, 249 bands, k·p interpolation between the k-points): 92 s on 16 vCPUs (Intel Xeon)."]}}